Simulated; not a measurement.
{"formula": "CsNpTe2", "space_group": "P6_3/mmc", "property": "band gap", "method": {"name": "HSE06, without phonons or spin–orbit coupling", "program": "our DFT code", "known_error": "We have no test on such magnets, and in our tests on four magnetic dioxides of actinides HSE06 missed the measured gap by 0.3 eV on average."}, "notes": ["The least direct gap is taken within one spin.", "Spin–orbit coupling, which is left out, splits the 5f bands of neptunium, and may change this gap markedly.", "HSE06 with spin–orbit coupling isn't set up here for magnets.", "The remaining notes are on the crystal's structure and ground state.", "A partly filled 5f shell has several states in r²SCAN, and a calculation can end in one that is up to 0.1 eV per atom above the lowest, with another gap and another ranking of the magnetic orders.", "The ground state's moments on neptunium are the spins alone, without the orbital moments that spin–orbit coupling brings. The real moments on neptunium, and their order, may be quite different, or they may vanish.", "The ground state's two gaps alone don't show whether spin–orbit coupling has inverted the bands.", "r²SCAN+rVV10 can choose the wrong magnetic order, or give one to a crystal that really has none."], "caution": "The crystal's structure or ground state is in some doubt; see the notes after the results.", "structure": {"cell": {"a": 4.619, "c": 17.724}, "sites": [["Cs", "2c", "1/3", "2/3", 0.25], ["Np", "2a", 0, 0, 0], ["Te", "4f", "1/3", "2/3", 0.5979]], "relaxed_in": "r²SCAN+rVV10", "starting_structure": "a calculated one from the Alexandria database"}, "values": {"band_gap_eV": 1.43, "gap_type": "indirect", "valence_top_at": "Γ", "conduction_bottom_at": "M", "least_direct_gap_eV": 1.88, "least_direct_gap_at": "M", "band_gap_with_spin_orbit_eV": null}, "ground_state": {"method": "r²SCAN+rVV10", "program": "our DFT code", "energy_above_hull_meV_per_atom": 0, "band_gap_eV": 0.66, "band_gap_with_spin_orbit_eV": 0.35, "magnetic_order": "ferromagnetic", "kind_of_order_is_decided_in_this_method": false}, "repeats": [{"of": "relaxation and ground state", "report": ["Where the record gives no value, any figure that this repeat has for it isn't a value either.", "VASP relaxed CsNpTe₂ again in r²SCAN+rVV10, from our DFT code's structure but with its own starting spins, with VASP's own PAW files and energies of the elements. Our DFT code's values are in brackets.", "It has space group P6_3/mmc, with a = 4.622 Å (4.619 Å), c = 17.755 Å (17.724 Å).", "Formation energy: −1.460 eV per atom (−1.447).", "Volume: 41.06 Å³ per atom (40.93).", "Gap in r²SCAN+rVV10: 1.01 eV (0.66).", "Net moment: 0.00 μB per formula unit (4.00).", "Largest site moment: 3.85 μB (3.86).", "Magnetism: antiferromagnetic, with no net moment. Spins are opposed in 2/3 of the Np–Np pairs at 4.62 Å. The spins form (101) layers 2.0 Å apart, two up and two down. The moments within atomic spheres, whose radii are about 0.4 of each atom's shortest bond and so grow with it, are Np ±3.85 μB.", "This is the lowest state found from ten collinear starts. On the structure to which parallel spins first relaxed, rougher runs with fewer k-points give the states these energies in meV per Np, by the share of Np–Np pairs that are opposed: this order (2/3 at 4.60 Å and half at 8.85 Å), −452; 2/3 at 4.60 Å and all at 8.85 Å, −452; none at 4.60 Å and half at 8.85 Å, 0.0; parallel, 0. With each relaxed and with the full k-points, this state lies 169 meV per Np below parallel spins. The list leaves out further states, from +0.1 up. In the list, the states at 0.0 and 0 are metals.", "The fillings of the 5f orbitals in these states weren't compared, so some of the difference between them may not be a coupling of the spins. A test from parallel spins can end in the filling that they have here, and so can't rule that out.", "Parallel spins gain 290 meV per Np on leaving the crystal's symmetry, under which the electrons share a degenerate level's orbitals equally. That comes from filling some of those orbitals rather than others, together with the distortion, and mostly from the filling if the atoms hardly move. The comparison of the orders allows for it.", "Spin–orbit coupling, which is left out here, splits an f shell's levels by itself, so the real crystal may have no such gain and no such distortion.", "This order strains the crystal by up to 0.3% and shifts atoms by up to 0.02 Å, which is averaged out in the structure above.", "The list is from before parallel spins gained 290 meV per Np, so its differences hold much of that gain, and aren't couplings of the spins.", "The gap in HSE06 hasn't been repeated, since VASP can't start from the orbitals that the ground state's state needed."], "run_times": {"this_calculation": ["The learned potential PET-OMat, finite-difference Hessian to precondition DFT's relaxation, 9 runs: from 8 s (8 atoms) to 14 s (16 atoms) on 4 vCPUs, summing to 1.7 min."]}}], "notes_on_the_results": {"notes": ["Both edges belong to the majority spin.", "The remaining notes are on the crystal's structure and ground state.", "The magnetic order is undecided, since the lowest states are too close to rank with confidence.", "A distortion to a lower symmetry shifts atoms by up to 0.02 Å, which is averaged out in the structure that is given.", "A run with spin–orbit coupling can settle in several states, so it was started both afresh and from the saved density of a run without the coupling. The start from the density gives the values with the coupling, since it ended 181 meV per Np atom below the fresh start, which had no gap, or one under 0.05 eV. These starts can't rule out a still lower state. Each run that read the density was on our DFT code, and its time includes a repeat of the run that saved it."]}, "run_times": {"this_property": ["Our DFT code, HSE06 single point with band energies, with its SCF unconverged, 2 runs (8 atoms, 30 k-points, bands at 4 k-points, spin-polarised): 75 to 97 s each on 16 vCPUs (AMD EPYC).", "Our DFT code, PBEsol+U single point, 3 runs (8 atoms, 12 k-points, spin-polarised): 12 to 63 s each on 4 vCPUs (AMD EPYC), summing to 94 s.", "Our DFT code, PBEsol+U search for the lowest filling of the orbitals (8 atoms, 12 k-points, spin-polarised, light settings): 32 s on 4 vCPUs (AMD EPYC).", "Our DFT code, HSE06 single point with band energies (8 atoms, 30 k-points, bands at 4 k-points, spin-polarised): 5.0 min on 16 vCPUs (AMD EPYC).", "Together these used 2.2 vCPU-hours."]}}